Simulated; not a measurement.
{"formula": "ZnPdRh2O6", "space_group": "Cmmm", "property": "optical response and colour of a metal", "method": {"name": "r²SCAN", "program": "dft", "known_error": "In our tests on 21 metals, its reflectance near 633 nm missed the measured one by 4 percentage points in the median, but by 19 to 28 in copper, TiN and AuAl₂, and in an earlier test by 38 in VN."}, "notes": ["The spectrum is that of independent particles, without local fields or spin–orbit coupling. The free electrons' damping isn't calculated, but taken as 0.1 eV. The transitions between bands are smeared by 0.1 eV, and their lifetimes, which would smooth peaks and dips, are left out.", "A reflectance is a flat surface's at normal incidence, and the colour is that of its mirror reflection in daylight. They and ε are means over polarisations. The film is free-standing and has that mean ε, and the sunlight is AM1.5G. The sphere is far smaller than the wavelength, and a value for a range is a mean over photon energy.", "These are the figures of the magnetic order that is given, and can change much with that order. The plasma energy and colour can be far off if the moments are false.", "The lowest plasmon is taken as the first energy at which ε₁ rises through zero with an ε₂ under 2, or under 5 if that zero is sharp. The strongest peak of energy loss can lie far higher. Over 8 eV ε₁ often grazes zero, so the plasmon can be many eV wide, and another zero could have counted. Its energy hasn't been tested against measurement.", "The remaining notes are on the crystal's structure and ground state.", "Without a U, r²SCAN can turn an insulating oxide or halide with moments into a metal.", "r²SCAN can give a metal moments that are too large, or that the real one lacks, and can choose the wrong order."], "caution": "The crystal's structure or ground state is in some doubt; see the notes after the results.", "structure": {"cell": {"a": 7.139, "b": 9.954, "c": 3.087}, "sites": [["Zn", "2a", 0, 0, 0], ["Pd", "2b", 0.5, 0, 0], ["Rh", "4f", 0.25, 0.25, 0.5], ["O", "4j", 0, 0.1491, 0.5], ["O", "8p", 0.1972, 0.3666, 0]], "relaxed_in": "r²SCAN", "starting_structure": "a calculated one from the Open Quantum Materials Database"}, "values": {"unscreened_plasma_energy_of_free_electrons_eV": 1.8, "least_unscreened_plasma_energy_over_polarisations_eV": 1.39, "polarisation_of_plasmon_and_onset": "along c", "lowest_plasmon_eV": 9.8, "interband_onset_eV": null, "reflectance_percent": {"450 nm": 33, "550 nm": 32, "633 nm": 25, "650 nm": 24}, "permittivity_at_633_nm": {"ε1": 7.7, "ε2": 2.9}, "interband_ε2": {"0.5 eV": 22, "0.75 eV": 15, "1 eV": 7.1, "1.25 eV": 4.6, "1.5 eV": 3.2, "2 eV": 2.8, "3 eV": 8.3, "5 eV": 7.8}, "colour_CIELAB": {"L*": 62, "a*": -6, "b*": -4, "C*": 7}, "sunlight_absorbed_by_an_opaque_piece_percent": 69, "daylight_through_a_10_nm_film_percent": 56, "width_of_hyperbolic_range_eV": 0.0, "absorption_of_a_small_sphere_in_water_um2_per_um3": {"400 to 700 nm": 8.6, "700 to 1350 nm": 8.9}, "mean_interband_ε2_from_800_to_2500_nm": 9.6}, "ground_state": {"method": "r²SCAN", "program": "dft", "energy_above_hull_meV_per_atom": 72, "magnetic_order": "ferromagnetic"}, "notes_on_the_results": {"notes": ["The free electrons' plasma energy is 1.80 eV (1.4 along a, 1.4 along b and 2.4 along c). The plasmon is given for light polarised along c, where the crystal conducts best. That polarisation's ε₁ first rises through zero at 1.20 eV, but with an ε₂ of 4.6 that is too damped to count as a plasmon. With such a loss a zero counts only if its width is under a fifth of its energy, and this one's width is 0.34 eV. The lowest zero that is sharp, or has little loss, is the plasmon at 9.80 eV.", "Up to 8 eV, the mean ε₂ of the transitions between bands has a local peak of 9.5 at 3.6 eV. For light polarised along c, the ε₂ of the transitions between bands is already over 1 at 0.3 eV, the lowest energy that is looked at, so no onset is given. A clear window, in which it stays under 1 just above the plasmon, is looked for only where the plasmon lies under 5 eV.", "At 633 nm, depending on the polarisation, it reflects 26% along a, 25% along b and 23% along c, a contrast of 3 points.", "Between 0.5 and 5 eV, a small sphere of it in water absorbs with its most prominent peak at 1.12 eV, where its cross-section for each volume is 13 μm² per μm³ and ε is −2.6 + 5.3i for the polarisation that absorbs most. By 5 eV that cross-section has risen further, to 49. The sphere's plasmon needs ε₁ near −3.5 and a small ε₂.", "From 5.23 eV to 7.07 eV, ε₁ is negative for one polarisation and positive for another, and that is the widest of several such stretches. But to count as hyperbolic it has to be larger in size than ε₂ in both, and no such range is 0.05 eV wide. Within that stretch it comes nearest at 6.36 eV, where ε is −1.7 + 4.5i along a, 1.8 + 4.4i along b and 3.5 + 6.8i along c.", "The remaining notes are on the crystal's structure and ground state.", "The ground state leaves out spin–orbit coupling, which is strong on Rh, and can change or remove the moments, and with them the order and any gap."]}, "run_times": {"this_property": ["r²SCAN single point with independent-particle optics (10 atoms, 832 k-points, 208-point k-mesh for the optics, 103 bands, k·p interpolation between the k-points, spin-polarised): 42 s on 16 vCPUs (AMD EPYC)."]}}